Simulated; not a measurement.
{"formula": "Li4SrN2", "space_group": "I4_1/amd", "property": "phonon spectrum", "method": {"name": "harmonic phonons by finite displacements in r²SCAN", "program": "The DFT code for the forces and phonopy 4.13 for the interpolation, with our own scripts for the force constants and sums", "known_error": "In our tests of r²SCAN on insulators without moments, the highest optical frequency at Γ, without any longitudinal shift, was typically 1.3% from the measured one (91 crystals) and the entropy at 298 K 1.2% (62), with nine in ten within about 6 and 4%, but one soft polar mode was 30% too low."}, "notes": ["The force constants are from frozen waves at 4 distinct wavevectors, on a superlattice that is at least 7 Å across.", "The LO–TO splitting is from Born charges and ε∞ found by perturbation theory with r²SCAN.", "The optical frequencies at Γ are without the shift of the longitudinal modes.", "On a superlattice under 10 Å across the displacements may be off by 5% or more, since it has few of the long waves on which they rest.", "The sums over the modes are given whether or not the crystal survives to each temperature, and leave out anharmonicity and thermal expansion.", "An instability between the calculated wavevectors could be missed, as could a weak one to a uniform strain.", "The Debye temperature is that of a Debye spectrum with the same mean frequency, and can lie far from the usual one, which rests on the sound waves.", "The dispersion's lines are in the reciprocal axes of the conventional cell, and run from Γ up to the wave that doubles the primitive cell. A point with * is interpolated, which is least sure for the lowest branches, and can make a real mode imaginary. At ζ = 0 the longitudinal modes have their shift for that direction. On a superlattice under 10 Å across, a low mode with * can be off by half or more, as one was in our test of HfVGe.", "Wavevectors q are in the reciprocal axes of the conventional cell.", "The remaining notes are on the crystal's structure and ground state.", "The gap in r²SCAN is typically 20 to 30% too narrow, by our tests."], "structure": {"origin_choice": 2, "cell": {"a": 3.797, "c": 26.859}, "sites": [["Li", "8e", 0, 0.25, 0.3029], ["Li", "8e", 0, 0.25, 0.7711], ["Sr", "4a", 0, 0.75, 0.125], ["N", "8e", 0, 0.25, 0.0567]], "relaxed_in": "r²SCAN", "starting_structure": "a calculated one from the Materials Project"}, "values": {"has_imaginary_modes": false, "highest_frequency_cm-1": 754, "optical_frequencies_at_gamma_cm-1": [71, 71, 96, 96, 140, 169, 169, 170, 170, 219, 255, 262, 262, 292, 301, 301, 306, 328, 346, 346, 364, 364, 367, 367, 389, 446, 454, 456, 456, 487, 516, 517, 577, 588, 588, 719, 719, 722, 722], "highest_longitudinal_frequency_at_gamma_cm-1": 754, "frequencies_at_zone_boundary_cm-1": {"q = (0, 0, 1)": [31, 31, 48, 48, 87, 87, 115, 115, 150, 150, 182, 182, 255, 255, 263, 263, 300, 300, 303, 303, 346, 346, 364, 364, 367, 367, 392, 392, 450, 450, 456, 456, 517, 517, 574, 574, 588, 588, 719, 719, 722, 722], "q = (1/2, 0, 1/2)": [61, 82, 108, 120, 124, 130, 176, 177, 186, 235, 245, 251, 262, 271, 290, 299, 299, 314, 317, 334, 350, 350, 351, 353, 354, 366, 368, 390, 420, 459, 475, 483, 499, 515, 577, 577, 579, 586, 668, 674, 719, 719], "q = (1/2, 1/2, 0)": [130, 130, 135, 135, 135, 135, 207, 207, 207, 207, 280, 280, 286, 286, 316, 316, 323, 323, 325, 325, 344, 344, 408, 408, 433, 433, 442, 442, 455, 455, 517, 517, 523, 523, 545, 545, 546, 546, 670, 670, 670, 670]}, "dispersion_cm-1": {"(ζ, 0, 0)": {"ζ = 0": [0, 0, 0, 71, 71, 96, 98, 140, 169, 170, 170, 175, 219, 255, 262, 262, 292, 301, 301, 306, 328, 346, 360, 364, 367, 367, 389, 416, 446, 454, 456, 481, 487, 516, 517, 577, 588, 588, 719, 719, 722, 754], "ζ = 1/2*": [61, 82, 108, 120, 124, 130, 176, 177, 186, 235, 245, 252, 262, 272, 290, 299, 299, 314, 317, 334, 350, 351, 351, 353, 354, 363, 371, 389, 420, 459, 475, 483, 499, 515, 577, 577, 579, 586, 668, 674, 718, 718], "ζ = 1": [31, 31, 48, 48, 87, 87, 115, 115, 150, 150, 182, 182, 255, 255, 263, 263, 300, 300, 303, 303, 346, 346, 364, 364, 367, 367, 392, 392, 450, 450, 456, 456, 517, 517, 574, 574, 588, 588, 719, 719, 722, 722]}, "(ζ, ζ, 0)": {"ζ = 0": [0, 0, 0, 71, 71, 96, 98, 140, 169, 170, 170, 175, 219, 255, 262, 262, 292, 301, 301, 306, 328, 346, 360, 364, 367, 367, 389, 416, 446, 454, 456, 481, 487, 516, 517, 577, 588, 588, 719, 719, 722, 754], "ζ = 1/4*": [95, 102, 107, 107, 110, 129, 206, 211, 234, 239, 240, 243, 253, 253, 311, 315, 316, 329, 338, 338, 340, 346, 349, 357, 364, 390, 399, 403, 416, 417, 454, 480, 496, 500, 528, 531, 582, 582, 703, 710, 711, 721], "ζ = 1/2": [130, 130, 135, 135, 135, 135, 207, 207, 207, 207, 280, 280, 286, 286, 316, 316, 323, 323, 325, 325, 344, 344, 408, 408, 433, 433, 442, 442, 455, 455, 517, 517, 523, 523, 545, 545, 546, 546, 670, 670, 670, 670]}, "(0, 0, ζ)": {"ζ = 0": [0, 0, 0, 71, 71, 96, 96, 140, 169, 169, 170, 170, 219, 262, 262, 286, 292, 301, 301, 306, 346, 346, 364, 364, 367, 367, 389, 396, 446, 454, 456, 456, 516, 517, 571, 577, 588, 588, 719, 719, 722, 722], "ζ = 1/2*": [19, 19, 44, 60, 60, 106, 106, 123, 157, 157, 178, 178, 232, 263, 263, 274, 298, 301, 301, 305, 346, 346, 364, 364, 367, 367, 390, 395, 447, 453, 456, 456, 517, 517, 572, 576, 588, 588, 719, 719, 722, 722], "ζ = 1": [31, 31, 48, 48, 87, 87, 115, 115, 150, 150, 182, 182, 255, 255, 263, 263, 300, 300, 303, 303, 346, 346, 364, 364, 367, 367, 392, 392, 450, 450, 456, 456, 517, 517, 574, 574, 588, 588, 719, 719, 722, 722]}}, "density_of_states": {"bin_width_cm-1": 40, "percent_of_modes": [0, 2, 7, 6, 3, 8, 9, 8, 12, 8, 7, 6, 5, 4, 6, 0, 1, 6, 2]}, "mean_frequency_cm-1": 362, "mean_frequency_by_element_cm-1": {"Li": 416, "Sr": 129, "N": 369}, "debye_temperature_of_the_mean_frequency_K": 694, "widest_gap_cm-1": 75, "branch_groups": [{"branches": 38, "range_cm-1": [0, 593], "kinetic_energy_percent": {"Li": 55, "N": 29, "Sr": 16}}, {"branches": 4, "range_cm-1": [668, 754], "kinetic_energy_percent": {"Li": 80, "N": 20}}], "zero_point_energy_meV_per_atom": 67.3, "vibrational_free_energy_meV_per_atom": {"50 K": 67, "100 K": 66, "200 K": 58, "298 K": 43, "600 K": -39, "1000 K": -203}, "vibrational_entropy_J_per_K_mol_atoms": {"50 K": 1.0, "100 K": 3.8, "200 K": 11.3, "298 K": 18.1, "600 K": 33.1, "1000 K": 45.2}, "isochoric_heat_capacity_J_per_K_mol_atoms": {"50 K": 2.2, "100 K": 6.8, "200 K": 14.9, "298 K": 19.1, "600 K": 23.2, "1000 K": 24.3}, "isochoric_specific_heat_at_298_K_J_per_g_K": 0.931, "mean_on_site_force_constant_N_per_m": {"Li": 82, "Sr": 110, "N": 129}, "rms_displacement_along_one_axis_at_298_K_Å": {"Li": 0.117, "Sr": 0.093, "N": 0.095}, "rms_displacement_along_one_axis_at_0_K_Å": {"Li": 0.084, "Sr": 0.042, "N": 0.063}, "rms_displacement_by_axis_at_298_K_Å": {"Li": {"c": 0.118, "perpendicular to c": 0.117}, "Sr": {"c": 0.082, "perpendicular to c": 0.098}, "N": {"c": 0.094, "perpendicular to c": 0.095}}}, "ground_state": {"method": "r²SCAN", "program": "dft", "energy_above_hull_meV_per_atom": 0, "magnetic_order": "none"}, "notes_on_the_results": {"notes": ["The zone's boundary is listed only where a wave doubles the cell. The softest mode there has 69% of its kinetic energy on Sr, 16% on N and 15% on Li, and moves the atoms mostly perpendicular to c. Sr moves furthest."]}, "run_times": {"this_property": ["r²SCAN single point (14 atoms, 200 k-points): 17 s on 4 vCPUs (AMD EPYC).", "r²SCAN single point, 33 runs: from 11 s (14 atoms, 200 k-points) to 29 s (28 atoms, 100 k-points) on 16 vCPUs, summing to 10 min.", "r²SCAN DFPT permittivity and Born charges with their ground state (14 atoms, 81 k-points, further k-points of its own for the field's response): 14 s on 16 vCPUs (AMD EPYC).", "phonopy, phonon spectrum and thermal properties from given force constants (14 atoms): 13 s on 4 vCPUs (Intel Xeon).", "phonopy, phonon density of states from given force constants (14 atoms): 6 s on 4 vCPUs (Intel Xeon).", "phonopy, phonon dispersion from given force constants (14 atoms): 1 s on 4 vCPUs (Intel Xeon).", "Together these used 2.9 vCPU-hours."]}}